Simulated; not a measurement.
{"formula": "NbPtB", "space_group": "Cmcm", "property": "Bader charges", "method": {"name": "r²SCAN, with Bader's analysis of the density", "program": "our DFT code", "known_error": "In our tests on over 100 crystals, our DFT code's and VASP's mean charges of an element differed by 0.01 e in the median, and by about 0.3 e at most, in perchlorates, where our DFT code's match a calculation with all the electrons."}, "notes": ["A Bader charge is not an oxidation state: in a salt it's usually smaller, and in an alloy it also counts how the atoms share the space.", "Our own script averages the atoms' charges, and gives any maximum of the density on a bond between two like atoms of a non-metal or metalloid to those atoms.", "Electrons between the atoms, as in an electride, count as an atom's unless the density has a maximum there.", "The values leave out spin–orbit coupling."], "structure": {"cell": {"a": 3.45, "b": 14.003, "c": 3.147}, "sites": [["Nb", "4c", 0, 0.091, 0.25], ["Pt", "4c", 0, 0.3044, 0.25], ["B", "4c", 0, 0.4688, 0.25]], "relaxed_in": "r²SCAN", "starting_structure": "a calculated one from the Alexandria database"}, "values": {"mean_charges_e": {"Nb": 1.53, "Pt": -0.78, "B": -0.75}, "mean_basin_volumes_Å3": {"Nb": 11.7, "Pt": 17.7, "B": 8.6}}, "ground_state": {"method": "r²SCAN", "program": "our DFT code", "energy_above_hull_meV_per_atom": 8, "magnetic_order": "none"}, "run_times": {"this_property": ["Our DFT code, r²SCAN single point with Bader charges (6 atoms, 1,152 k-points): 22 s on 4 vCPUs (AMD EPYC)."]}}